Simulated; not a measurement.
{"formula": "CeZnGe", "space_group": "P6_3/mmc", "property": "magnetic moments under pressure", "method": {"name": "r²SCAN, from cells of slightly less and more volume with the shape and atoms relaxed, at 0 K", "program": "dft", "known_error": "In our tests of r²SCAN on three strongly magnetic metals, the net moment's fall with pressure was within 12% of the measured one in two of them, but three times too small in YFe₂, and in 29 crystals whose d ln m/d ln V was 1 or more, another meta-GGA found no magnetic order in half, and typically differed by a factor of two in the rest."}, "notes": ["The remaining notes are on the crystal's structure and ground state.", "r²SCAN leaves the 4f electron of trivalent Ce at the Fermi level, which can make an insulator a metal. A partly filled 4f shell has several states in r²SCAN, and a calculation can end in one that is up to 0.1 eV per atom above the lowest.", "r²SCAN can give a metal moments that are too large, or that the real one lacks, and can choose the wrong order."], "caution": "Some of these results are doubtful; see the notes after them.", "values": {"log_moment_slope_with_log_volume": null, "hydrostatic_bulk_modulus_GPa": null}, "structure": {"cell": {"a": 4.29, "c": 16.783}, "sites": [["Ce", "2a", 0, 0, 0], ["Ce", "2b", 0, 0, 0.25], ["Zn", "4f", "1/3", "2/3", 0.1439], ["Ge", "4f", "1/3", "2/3", 0.6165]], "relaxed_in": "r²SCAN", "starting_structure": "a calculated one from the Materials Project"}, "ground_state": {"method": "r²SCAN", "program": "dft", "energy_above_hull_meV_per_atom": 0, "magnetic_order": "antiferromagnetic"}, "notes_on_the_results": {"notes": ["Under pressure the energy jumps in a strained cell, as it does where the electrons end in another state, so no slope is given.", "A small strain leads to a lower energy, so the structure may be unstable, and these results are for it with its symmetry kept.", "The remaining notes are on the crystal's structure and ground state.", "Learned potentials relaxed some other structures of this formula and put them higher, and DFT didn't calculate them, so one may still be lower.", "In its magnetic order, a distortion shifts atoms by up to 0.01 Å, which is averaged out in the structure that is given."]}, "run_times": {"this_property": ["r²SCAN relaxation in a fixed cell, 4 runs (12 atoms, 432 k-points, spin-polarised): from 4.0 min (3 steps) to 35 min (6 steps) on 16 vCPUs (AMD EPYC), summing to 50 min."]}}